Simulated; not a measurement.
{"material": "amorphous SiO₂/largely crystalline HfO₂ with an oxide layer of 50% Ca and 50% Sn", "family": "dipole layers between amorphous silica and largely crystalline hafnia", "design": {"dopant": "Sn", "codopant": "Ca", "share": 50}, "added_cations_1e14_per_cm2": {"Ca": 3.63, "Sn": 3.63}, "method": "Learned potentials made this structure. NEP89 quenched the two films, and PET-MAD relaxed them, and then, with every mass set to 25 u, melted the middle of the stack at 5000 K, held it at 3200 K for 4.5 ps, cooled it to 1400 K in 9 ps and then to 100 K, and relaxed it. r²SCAN at 500 eV (PAW, Γ point, dipole correction) then relaxed it for up to 12 steps, towards 0.12 eV/Å. Atoms tagged 0 stayed where the potentials put them, and those tagged 2 moved as one body. The undoped stacks' and crystalline oxides' values were calculated beforehand in the DFT code, with the same PAW files. A threshold shift is the vacuum step of a blank, which is the same stack with a layer of HfO₂, less this stack's.", "check_against_measurements": "This method missed its check: for six elements, differences between mean shifts were 0.32 V off, where 0.25 was allowed and predicting no change gives 0.44. That supports a large change's direction, and not its size. The other quantities are unchecked. No measured shift was compared for Ca. No measured shift was compared for Sn.", "limits": "There is no silicon channel, gate metal or fixed charge, and the layer was put at the interface by hand. The potentials have no explicit long-range electrostatics. PET-MAD's energies favour large dipoles more than r²SCAN's do, so it probably exaggerates differences between layers. The slab's free faces can set its gap. The melt's height is fixed by an assumed volume for each oxide, which the added thickness mostly repeats.", "note": "This is one small glass. Its step scatters from glass to glass by 0.6 to 1.2 V, depending on the layer, so only the mean of many is a prediction. A state's shares are as the DFT code divides it among the atoms, and another division would give other shares.", "zero_of_the_shifts": "The blank only adds HfO₂ to HfO₂, which should shift nothing, yet its vacuum step lies 0.26 ± 0.05 V from that of the stack with no layer, for an unknown cause. So the zero of these shifts is unsure by about that much, and those from the blank were mostly more negative than the measured ones.", "threshold_shift_of_all_cells_V": {"mean": -0.522, "standard_error": 0.074, "cells": 123, "mean_from_the_stack_with_no_layer": -0.273}, "r2SCAN": {"vacuum_step_hafnia_less_silica_eV": -1.1, "slab_gap_eV": 3.15, "highest_filled_state_shares": {"Si": 0.0, "O": 0.94, "Hf": 0.06, "Sn": 0.0, "Ca": 0.0}, "lowest_empty_state_shares": {"Si": 0.03, "O": 0.57, "Hf": 0.11, "Sn": 0.27, "Ca": 0.02}, "threshold_shift_V": -0.527, "largest_force_left_eV_per_angstrom": 0.097, "dopants": {"Ca": {"effective_coordination_number": 4.72, "oxygen_bond_angstrom": 2.395, "share_of_its_oxygens_on_Si": 0.59, "share_of_its_oxygens_on_Hf": 0.41}, "Sn": {"effective_coordination_number": 5.08, "oxygen_bond_angstrom": 2.044, "share_of_its_oxygens_on_Si": 0.53, "share_of_its_oxygens_on_Hf": 0.37}}, "Si_O_Si_bridges": 40, "oxygens_on_one_Si": 16, "O_O_bonds": 0}, "structure_from_the_learned_potentials": {"cell_angstrom": [10.5, 10.5, 29.0], "elements": "Si Si O O Si O O Si O Si Si Si O O O O Si Si O O O O Si O O O O O Si O Si O O O O O Si O Si O Si O O O O O O O O O Si O Si Si Si Si O Si O O O O O Si Si O O O O O O Si O O O O O O Hf O O O O O Hf O O Hf O Hf O O Hf O O O Hf Hf O Hf Hf O O Hf O O O O Hf Hf O Hf Hf Hf O O O O Hf O O O O O O O Hf O Hf Hf O O Hf O O O O Hf Hf Hf O Hf O O O O Sn Sn O O O Ca O O Ca O Ca Sn Sn O Ca O O O", "tags": "10011110111001011101001010100101101010011100011111101000111000010011101011221221211222222111112112122221121222212121111222111111212221212121112211111111111111111111", "positions_angstrom": [[8.453, 6.649, 14.09], [10.06, 7.42, 6.3], [2.42, 7.739, 7.438], [3.488, 8.096, 9.807], [4.455, 2.644, 16.734], [0.794, 3.606, 9.401], [6.586, 4.243, 10.576], [6.4, 3.985, 6.846], [5.701, 9.199, 9.951], [2.695, 10.495, 11.883], [2.129, 3.819, 15.268], [7.18, 6.887, 5.994], [9.618, 8.591, 7.352], [4.276, 0.09, 11.777], [2.889, 2.609, 8.362], [0.489, 9.591, 9.881], [10.34, 3.648, 10.684], [7.83, 4.506, 9.593], [6.654, 5.325, 5.904], [10.435, 5.121, 11.391], [2.307, 5.9, 5.643], [6.117, 7.909, 5.263], [5.222, 5.037, 10.891], [0.992, 3.598, 6.837], [4.064, 4.196, 10.05], [8.722, 7.001, 5.434], [10.062, 7.764, 11.414], [6.251, 1.048, 8.41], [8.091, 9.01, 7.717], [4.756, 4.861, 12.392], [3.432, 8.661, 8.289], [2.208, 0.837, 10.566], [10.217, 10.278, 12.498], [0.709, 1.144, 8.284], [8.863, 3.375, 10.101], [4.889, 4.062, 7.416], [9.344, 6.326, 11.279], [2.571, 5.163, 8.117], [4.986, 8.916, 5.888], [4.861, 7.985, 12.218], [1.544, 0.13, 9.229], [2.332, 0.856, 13.239], [0.806, 8.001, 5.396], [0.138, 6.085, 7.061], [6.625, 2.439, 6.265], [0.338, 2.502, 11.65], [6.686, 0.715, 11.16], [8.274, 6.246, 12.52], [5.413, 3.929, 16.508], [8.499, 5.982, 9.919], [4.902, 7.971, 10.622], [2.778, 10.134, 8.281], [0.343, 9.182, 11.468], [1.266, 2.675, 8.171], [3.678, 4.028, 8.483], [6.469, 0.862, 6.786], [5.45, 6.494, 10.223], [5.639, 0.719, 12.46], [0.972, 3.832, 16.425], [7.447, 4.266, 8.046], [7.717, 10.283, 6.729], [4.834, 8.659, 7.494], [3.55, 8.438, 5.202], [6.642, 10.488, 9.688], [1.484, 5.181, 6.891], [7.299, 7.582, 7.479], [0.302, 5.84, 18.101], [7.99, 9.696, 9.193], [5.865, 10.217, 13.754], [5.354, 0.035, 5.861], [3.322, 2.658, 15.527], [2.321, 7.546, 5.824], [5.454, 6.328, 14.727], [8.023, 9.248, 17.967], [3.697, 4.353, 23.747], [6.143, 7.848, 23.795], [7.849, 0.529, 19.989], [6.462, 6.096, 21.983], [7.579, 0.848, 22.263], [2.733, 9.503, 18.002], [3.742, 6.093, 21.787], [0.291, 9.941, 18.773], [7.819, 7.82, 20.166], [8.996, 9.595, 21.786], [7.58, 4.347, 22.269], [8.95, 7.848, 23.744], [3.696, 0.849, 23.738], [2.331, 7.845, 22.265], [6.138, 0.843, 23.788], [1.189, 4.106, 18.72], [8.317, 1.119, 17.041], [1.541, 3.338, 13.847], [9.107, 9.458, 19.719], [8.097, 6.369, 17.935], [8.944, 0.85, 23.739], [5.172, 0.742, 19.828], [1.222, 7.94, 18.368], [10.244, 6.096, 23.372], [10.346, 7.724, 19.839], [2.331, 4.347, 22.269], [4.996, 9.594, 23.366], [6.461, 2.598, 21.981], [1.216, 9.596, 21.985], [6.79, 4.508, 18.185], [10.483, 4.44, 20.157], [6.142, 4.343, 23.798], [5.476, 6.304, 17.751], [8.99, 2.601, 21.787], [4.993, 6.094, 23.374], [2.328, 0.848, 22.267], [3.741, 2.604, 21.788], [9.297, 5.941, 19.757], [7.582, 7.845, 22.268], [4.439, 2.612, 19.824], [1.212, 6.095, 21.978], [0.893, 0.816, 16.325], [7.678, 8.084, 14.386], [5.501, 9.443, 18.111], [9.8, 2.317, 16.593], [8.948, 4.353, 23.744], [3.744, 9.593, 21.782], [1.211, 2.596, 21.977], [2.645, 0.865, 20.051], [2.573, 7.837, 20.112], [2.682, 4.392, 20.043], [0.36, 2.307, 18.48], [1.623, 0.75, 18.217], [10.417, 7.951, 16.862], [10.243, 9.595, 23.374], [3.948, 6.174, 19.638], [0.893, 7.844, 23.794], [0.887, 0.848, 23.796], [4.993, 2.596, 23.374], [2.88, 6.559, 17.842], [0.891, 4.344, 23.795], [5.142, 4.541, 19.584], [3.7, 7.847, 23.737], [4.019, 9.56, 19.643], [10.242, 2.596, 23.372], [6.633, 7.835, 18.531], [7.686, 4.704, 19.983], [6.722, 0.643, 18.258], [6.467, 9.594, 21.975], [8.99, 6.098, 21.786], [3.384, 2.641, 18.044], [8.783, 4.033, 17.165], [4.084, 6.533, 16.163], [9.537, 5.952, 16.477], [1.933, 9.07, 11.959], [4.166, 8.464, 15.403], [9.509, 1.88, 14.636], [9.258, 9.614, 15.954], [6.273, 2.604, 18.635], [9.987, 6.753, 14.626], [6.08, 4.236, 14.162], [2.874, 5.243, 15.244], [3.295, 3.13, 12.24], [0.402, 1.568, 13.342], [5.661, 8.195, 14.0], [5.141, 7.777, 19.956], [3.696, 0.175, 15.224], [5.317, 2.182, 13.024], [7.939, 5.443, 15.058], [5.142, 1.192, 16.664]]}, "structure_after_r2SCAN": {"cell_angstrom": [10.5, 10.5, 29.0], "elements": "Si Si O O Si O O Si O Si Si Si O O O O Si Si O O O O Si O O O O O Si O Si O O O O O Si O Si O Si O O O O O O O O O Si O Si Si Si Si O Si O O O O O Si Si O O O O O O Si O O O O O O Hf O O O O O Hf O O Hf O Hf O O Hf O O O Hf Hf O Hf Hf O O Hf O O O O Hf Hf O Hf Hf Hf O O O O Hf O O O O O O O Hf O Hf Hf O O Hf O O O O Hf Hf Hf O Hf O O O O Sn Sn O O O Ca O O Ca O Ca Sn Sn O Ca O O O", "tags": "10011110111001011101001010100101101010011100011111101000111000010011101011221221211222222111112112122221121222212121111222111111212221212121112211111111111111111111", "positions_angstrom": [[8.515, 6.691, 13.867], [10.06, 7.42, 6.3], [2.42, 7.739, 7.438], [3.5, 8.079, 9.788], [4.359, 2.762, 16.4], [0.819, 3.563, 9.445], [6.673, 4.316, 10.605], [6.4, 3.985, 6.846], [5.695, 9.24, 9.921], [2.798, 10.503, 11.855], [2.04, 3.962, 14.931], [7.18, 6.887, 5.994], [9.618, 8.591, 7.352], [4.372, 0.187, 11.798], [2.889, 2.609, 8.362], [0.534, 9.602, 9.936], [10.286, 3.481, 10.676], [7.887, 4.49, 9.562], [6.654, 5.325, 5.904], [10.348, 4.921, 11.46], [2.307, 5.9, 5.643], [6.117, 7.909, 5.263], [5.27, 5.065, 10.852], [0.992, 3.598, 6.837], [4.135, 4.188, 10.02], [8.722, 7.001, 5.434], [10.31, 7.608, 11.344], [6.251, 1.048, 8.41], [8.091, 9.01, 7.717], [4.784, 4.871, 12.341], [3.432, 8.661, 8.289], [2.286, 0.845, 10.55], [10.321, 10.068, 12.632], [0.709, 1.144, 8.284], [8.848, 3.276, 9.981], [4.889, 4.062, 7.416], [9.449, 6.249, 11.189], [2.571, 5.163, 8.117], [4.986, 8.916, 5.888], [4.867, 8.02, 12.155], [1.556, 0.146, 9.242], [2.389, 0.843, 13.21], [0.806, 8.001, 5.396], [0.138, 6.085, 7.061], [6.625, 2.439, 6.265], [0.103, 2.197, 11.536], [6.786, 0.732, 11.118], [8.252, 6.366, 12.304], [5.31, 4.068, 16.235], [8.662, 5.926, 9.793], [4.927, 7.984, 10.569], [2.778, 10.134, 8.281], [0.473, 9.083, 11.5], [1.266, 2.675, 8.171], [3.678, 4.028, 8.483], [6.469, 0.862, 6.786], [5.488, 6.515, 10.164], [5.783, 0.752, 12.442], [0.87, 4.014, 16.085], [7.447, 4.266, 8.046], [7.717, 10.283, 6.729], [4.834, 8.659, 7.494], [3.55, 8.438, 5.202], [6.673, 10.501, 9.67], [1.484, 5.181, 6.891], [7.299, 7.582, 7.479], [0.319, 5.958, 17.806], [8.008, 9.684, 9.19], [6.099, 10.212, 13.66], [5.354, 0.035, 5.861], [3.245, 2.83, 15.2], [2.321, 7.546, 5.824], [5.576, 6.353, 14.552], [8.008, 9.348, 17.63], [3.699, 4.47, 23.413], [6.144, 7.964, 23.461], [7.828, 0.632, 19.65], [6.464, 6.212, 21.649], [7.58, 0.965, 21.929], [2.731, 9.65, 17.602], [3.743, 6.209, 21.452], [0.278, 10.05, 18.436], [7.814, 7.935, 19.833], [8.997, 9.712, 21.452], [7.581, 4.464, 21.935], [8.951, 7.965, 23.41], [3.698, 0.965, 23.404], [2.332, 7.962, 21.93], [6.139, 0.96, 23.454], [1.201, 4.22, 18.402], [8.272, 1.215, 16.744], [1.473, 3.379, 13.539], [9.084, 9.565, 19.38], [8.124, 6.472, 17.619], [8.945, 0.967, 23.405], [5.141, 0.852, 19.509], [1.213, 8.056, 18.026], [10.245, 6.212, 23.038], [10.344, 7.844, 19.496], [2.332, 4.464, 21.935], [4.997, 9.71, 23.032], [6.462, 2.715, 21.646], [1.217, 9.713, 21.651], [6.79, 4.598, 17.911], [10.5, 4.548, 19.833], [6.143, 4.46, 23.464], [5.475, 6.373, 17.499], [8.991, 2.718, 21.452], [4.994, 6.211, 23.04], [2.329, 0.964, 21.933], [3.742, 2.72, 21.454], [9.309, 6.054, 19.439], [7.584, 7.962, 21.934], [4.423, 2.737, 19.501], [1.213, 6.212, 21.643], [0.981, 0.959, 15.966], [7.758, 8.102, 14.276], [5.477, 9.543, 17.783], [9.73, 2.427, 16.334], [8.949, 4.47, 23.41], [3.745, 9.71, 21.448], [1.212, 2.713, 21.643], [2.616, 0.959, 19.717], [2.575, 7.972, 19.753], [2.687, 4.498, 19.725], [0.339, 2.423, 18.151], [1.592, 0.878, 17.93], [10.414, 8.061, 16.526], [10.244, 9.712, 23.04], [3.964, 6.276, 19.321], [0.894, 7.96, 23.46], [0.888, 0.964, 23.462], [4.994, 2.713, 23.039], [2.877, 6.586, 17.536], [0.892, 4.46, 23.46], [5.158, 4.642, 19.333], [3.701, 7.963, 23.403], [4.011, 9.664, 19.308], [10.243, 2.713, 23.037], [6.632, 7.936, 18.202], [7.7, 4.811, 19.676], [6.681, 0.748, 17.944], [6.468, 9.711, 21.641], [8.991, 6.215, 21.452], [3.316, 2.774, 17.733], [8.737, 4.104, 16.925], [4.109, 6.47, 15.876], [9.592, 6.018, 16.189], [2.083, 9.059, 11.923], [4.189, 8.422, 15.211], [9.444, 1.904, 14.416], [9.175, 9.685, 15.545], [6.25, 2.707, 18.309], [10.071, 6.747, 14.33], [6.242, 4.233, 13.961], [2.775, 5.392, 14.884], [3.459, 3.053, 12.222], [0.456, 1.491, 13.301], [5.736, 8.24, 13.884], [5.14, 7.896, 19.631], [3.424, 0.01, 15.329], [5.504, 2.227, 12.982], [8.038, 5.454, 14.813], [5.039, 1.306, 16.368]]}, "run_times": ["melt and quench of 2 cells with the learned potential PET-MAD, 64 runs (164 atoms): 2,916 to 5,098 s each on 4 vCPUs (AMD EPYC, Intel Xeon).", "r²SCAN relaxation, 128 runs (164 atoms): 119 to 1,020 s each on 16 vCPUs (AMD EPYC, Intel Xeon).", "HSE06 single point, 2 runs (164 atoms): 821 to 843 s each on 16 vCPUs (Intel Xeon)."]}